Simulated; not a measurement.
{"conductor": "Mo (bcc)", "boundary": "Σ15 (5-12)[11-2] symmetric tilt boundary", "disorientation_deg": 48.2, "series": ["The resistance of grain boundaries in Mo (bcc): symmetric tilt about [11-2]", "The resistance of the Σ15 (5-12)[11-2] symmetric tilt boundary in cubic conductors"], "method": "Landauer transmission at zero bias between two semi-infinite perfect crystals, from plane-wave PAW DFT in our DFT code, in r²SCAN, PBEsol and LAK (the meta-GGA of Lebeda, Aschebrock and Kümmel), all on one structure. The junction's potential comes from a slab of 85 atoms, with about 15 Å or more of each crystal, k-points that span 38 Å or more, a Gaussian smearing of 0.1 eV and no search for lower electronic states. The program then solved that slab again with Fermi–Dirac occupations at 300 K, on k-points that it chose for an error of 1% in the resistance (324 inequivalent ones in r²SCAN, where the table of runs counts the first run's). Each crystal's potential comes from a bulk run of its own. The plane waves fade out smoothly around 450 eV in r²SCAN, 300 eV in PBEsol and 570 eV in LAK. The conductance per area, G, is averaged over the electrons' energies at 300 K, with the atoms at rest, and is summed over 875 inequivalent k-points in r²SCAN, which the program refined. With G₁ and G₂ the perfect crystals' ballistic conductances, the specific resistance is 1/G − (1/G₁ + 1/G₂)/2, a formula that takes the arriving electrons' directions to be randomised. 1 fΩ m² is 10⁻¹⁵ Ω m².", "structure_found_by": "The clean boundary is flat, ordered and at 0 K. 2,214 trials on interatomic potentials, ranked by the learned potential PET-MAD, proposed its forms. r²SCAN relaxed the best in a periodic bicrystal, whose boundaries are about 13 Å apart, and this is the lowest that ended soundly, or the simplest that ties with it. It was then set between two perfect crystals at r²SCAN's lattice, which were held at the offset of that bicrystal's grains, and r²SCAN relaxed the 19 Å between them again, in a slab with about 7 Å or more of each.", "tests": "On 15 ordered grain boundaries in 11 conductors, 25 Å of each crystal in the slab changed the resistance by at most 0.5%. Relaxing a region about 10 Å thicker around each of those boundaries changed its resistance by at most 2%. As a second code, SIESTA with TBtrans repeated 200 of our smaller ordered boundaries in PBEsol, on the same structures and by the same formula. Of those, 95 had a guest, and 183 were drawn at random. It gave no result on 2 more. Our DFT code's whole resistance differed from SIESTA's by a median 1.3%, and by at most 20%.", "lab_check": "This method missed its lab check. As a share of what measured polycrystals show for each boundary crossed, which is itself uncertain by up to twofold, the median resistance of clean coincidence boundaries was about 90% in Al, 20% in Cu and 20% in Ni. Against less certain measurements it was about 50% in Au and 80% in Mo. Aluminium's coherent twin resisted 9 times as much as in its one measurement, in each of two programs. Earlier studies by this method missed too, as real boundaries in bulk metals resisted more than the calculated ones.", "results": {"r²SCAN": {"specific_resistance_fOhm_m2": 0.911, "conductance_per_fOhm_m2": 0.5779, "perfect_crystal's_ballistic_conductance_per_fOhm_m2": 1.22, "percent_of_channels_reflected": 52.6, "program's_estimate_of_the_k_sum's_error_in_the_conductance_percent": 0.7}, "PBEsol": {"specific_resistance_fOhm_m2": 0.874, "conductance_per_fOhm_m2": 0.5997, "perfect_crystal's_ballistic_conductance_per_fOhm_m2": 1.26, "percent_of_channels_reflected": 52.4, "program's_estimate_of_the_k_sum's_error_in_the_conductance_percent": 0.7}, "LAK": {"specific_resistance_fOhm_m2": 0.959, "conductance_per_fOhm_m2": 0.5524, "perfect_crystal's_ballistic_conductance_per_fOhm_m2": 1.17, "percent_of_channels_reflected": 53.0, "program's_estimate_of_the_k_sum's_error_in_the_conductance_percent": 0.7}}, "range_across_methods_as_percent_of_their_mean": 9.3, "resistivity_that_one_such_boundary_across_a_line_every_10_nm_would_add_uOhm_cm": {"r²SCAN": 9.11, "PBEsol": 8.74, "LAK": 9.59}, "copper_calculated_likewise": {"boundary": "Σ5 (210)[001] symmetric tilt boundary", "specific_resistance_fOhm_m2": {"r²SCAN": 0.142, "PBEsol": 0.14, "LAK": 0.146}, "this_boundary's_over_that": {"r²SCAN": 6.4, "PBEsol": 6.2, "LAK": 6.6}}, "the_boundary": {"about": "In r²SCAN, for the clean boundary in the periodic bicrystal. A bond joins atoms within 3.8 Å. An atom is disturbed if its neighbours lie, as a root mean square, over a tenth of the shortest bond from their places in either grain.", "lattice_constants_A": [3.151, 3.151, 3.151], "energy_J_m2": 2.164, "excess_volume_A3_per_A2": 0.27, "repeat's_area_A2": 27.2, "the_boundary's_plane_is": "no mirror or glide plane", "disturbed_atoms_per_nm2": 29.4, "net_bonds_missing_per_nm2": 11.0, "shortest_distances_A": {"bicrystal": {"Mo–Mo": 2.45}, "bulk": {"Mo–Mo": 2.73}}}, "its_electrons": {"method": "r²SCAN", "percent_reflected_at_0.15_eV_below_the_Fermi_level_at_it_and_0.15_eV_above": [52, 53, 52], "least_and_most_Bader_charge_e": {"between_the_crystals": {"Mo": [-0.11, 0.11]}, "in_the_lower_crystal": {"Mo": 0.0}}}, "structure": {"repeat_in_the_plane_A": [[3.8589, 3.5227, 0.0], [-3.8589, 3.5227, 0.0]], "lower_crystal": {"fills_the_heights_below_A": 3.282, "vectors_A": [[3.8589, 3.5227, 0.0], [-3.8589, 3.5227, 0.0], [2.5726, 0.7045, 0.5752]], "atoms_A": [["Mo", -1.473, 3.011, 6.446]]}, "atoms_between_A": [["Mo", -2.758, 3.014, 3.565], ["Mo", -0.181, 3.721, 4.144], ["Mo", 2.393, 4.423, 4.722], ["Mo", 1.103, 1.603, 5.293], ["Mo", -0.183, 5.832, 5.873], ["Mo", -1.468, 3.011, 6.441], ["Mo", 1.101, 3.721, 7.028], ["Mo", -0.177, 0.893, 7.599], ["Mo", -1.483, 5.124, 8.165], ["Mo", 1.114, 5.829, 8.755], ["Mo", -0.211, 3.006, 9.304], ["Mo", 2.406, 3.737, 9.893], ["Mo", -2.758, 4.383, 10.489], ["Mo", -0.162, 5.189, 10.958], ["Mo", -1.54, 2.282, 11.75], ["Mo", 1.028, 2.948, 11.992], ["Mo", -1.199, 4.614, 13.183], ["Mo", 0.035, 0.419, 13.408], ["Mo", 1.486, 3.397, 14.359], ["Mo", -1.093, 2.578, 14.74], ["Mo", 0.191, 5.482, 15.368], ["Mo", -2.392, 4.731, 15.931], ["Mo", 2.782, 4.047, 16.496], ["Mo", 0.169, 3.327, 17.099], ["Mo", -2.382, 2.622, 17.648], ["Mo", -1.104, 5.449, 18.22], ["Mo", 0.196, 1.218, 18.799], ["Mo", 1.476, 4.04, 19.371], ["Mo", -1.096, 3.333, 19.953], ["Mo", 0.192, 6.152, 20.528], ["Mo", 1.48, 1.926, 21.104], ["Mo", -1.093, 1.222, 21.679], ["Mo", 0.189, 4.039, 22.259]], "upper_crystal": {"fills_the_heights_above_A": 22.54, "vectors_A": [[-3.8589, -3.5227, 0.0], [3.8589, -3.5227, 0.0], [-2.5726, -0.7045, 0.5752]], "atoms_A": [["Mo", 1.473, 4.035, 19.376]]}}, "run_times": ["r²SCAN relaxation between two leads, in our DFT code (57 atoms): 11 s on one H200.", "r²SCAN transmission in our DFT code (85 atoms): 251 s on one H200.", "PBEsol transmission in our DFT code (85 atoms): 175 s on one H200.", "LAK transmission in our DFT code (85 atoms): 321 s on one H200."]}